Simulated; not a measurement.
{"formula": "Na4IrO5", "space_group": "I4", "property": "relaxed structure and formation energy", "method": {"name": "r²SCAN", "program": "dft", "known_error": "On oxides and halides in our tests, it missed measured formation enthalpies by 0.07 eV per atom and volumes by 1% on average. Its competing phases and elements may have used any of our builds. Put on one zero, their energies agreed within 0.13 meV per atom in nine of ten, but about one magnetic run in fifty ended in another state."}, "notes": ["A learned potential took the relaxation's first steps, and DFT finished it. No distortion of lower symmetry was looked for, except any that an order of spins or orbitals brings, so the crystal may be unstable against one.", "The values with spin–orbit coupling rest on a further run, with no atom moved and the spins started along c. All the others leave it out.", "The hull is built from a list of measured and predicted phases of these elements, in the same method. Most of those were relaxed by a learned potential and then loosely by DFT, which in a few left the potential's cell as it was.", "In our tests the cohesive energies of 22 transition metals missed by 0.4 eV per atom on average, and a compound carries its elements' errors in proportion.", "A label such as O1 counts that element's sites, in the structure's order.", "The formation energy is relative to bcc Na, fcc Ir and O₂ molecules.", "Its gap is called direct or indirect in the zone of the magnetic cell, which is twice as large as the crystal's primitive cell and folds its bands.", "With spin–orbit coupling a gap in r²SCAN is usually too narrow, so it needn't be nearer the real one than the gap without.", "The magnetic orders were compared without spin–orbit coupling, which is strong on Ir, and can change which is lowest.", "r²SCAN can choose the wrong magnetic order, or give one to a crystal that really has none."], "caution": "Some of these results are doubtful; see the notes after them.", "structure": {"cell": {"a": 7.214, "c": 4.71}, "sites": [["Na", "8c", 0.0968, 0.3016, 0], ["Ir", "2a", 0, 0, 0.4594], ["O", "2a", 0, 0, 0.0639], ["O", "8c", 0.0799, 0.2516, 0.506]], "relaxed_in": "r²SCAN", "before_relaxation": {"source": "a calculated one from the Alexandria database", "space_group": "I4", "cell": {"a": 7.337, "c": 4.843}, "sites": [["Na", "8c", 0.0992, 0.3, 0], ["Ir", "2a", 0, 0, 0.4598], ["O", "2a", 0, 0, 0.0698], ["O", "8c", 0.0782, 0.2509, 0.5084]]}}, "values": {"formation_energy_eV_per_atom": -1.396, "energy_above_hull_meV_per_atom": 75, "cohesive_energy_eV_per_atom": 3.96, "band_gap_eV": 0.83, "gap_is_direct": false, "least_direct_gap_eV": 0.89, "density_g_per_cm3": 4.93, "volume_Å3_per_atom": 12.25, "magnetic_order": "antiferromagnetic", "kind_of_order_is_decided_in_this_method": true, "net_moment_μB_per_formula_unit": 0.0, "formation_energy_with_spin_orbit_eV_per_atom": -1.404, "band_gap_with_spin_orbit_eV": 0.62, "dimensions_of_bonding": 3, "is_polar": true, "nearest_neighbours_Å": {"Ir–O": 1.86, "Na–O": 2.29}, "neighbours": {"Na": "6 O at 2.29 to 2.63 Å [NaO₆ octahedron, uneven bonds, angles 71 to 100°]", "Ir": "5 O (1 at 1.86 and 4 at 1.92 Å) [IrO₅ square pyramid]", "O1": "1 Ir at 1.86 Å and 4 Na at 2.30 Å", "O2": "1 Ir at 1.92 Å and 5 Na at 2.29 to 2.63 Å"}, "shortest_distances_of_other_pairs_Å": {"Na–Ir": 3.15, "Na–Na": 3.18}, "lowest_mixture_of_other_formulas": [{"formula": "Na5IrO6", "space_group": "C2/m", "share_of_atoms": 0.6, "formation_energy_eV_per_atom": -1.429, "structure_is_from": "OQMD"}, {"formula": "Na3IrO4", "space_group": "C2/m", "share_of_atoms": 0.4, "formation_energy_eV_per_atom": -1.464, "structure_is_from": "our own calculations"}], "energy_above_that_mixture_meV_per_atom": 47}, "notes_on_the_results": {"notes": ["Through its 6 O, Na shares edges with 9 Na and 2 Ir, and corners with 5 Na (Na–O–Na 161 to 165°) and 2 Ir. Through its 5 O, Ir shares edges with 8 Na, and corners with 8 Na.", "The crystal lies 75 meV per atom above another structure of this formula, one built by analogy with a form of K₄UO₅, in space group P-1. That structure has a formation energy of −1.471 eV per atom and 11.8 Å³ per atom, and is listed with 20 atoms in its primitive cell. On its own mesh of k-points, that structure's gap is 1.0 eV in r²SCAN (a full calculation may find another magnetic order, and a gap that differs by about 1 eV).", "The relaxed crystal is itself among the listed phases, one from Alexandria.", "Without a U, the gap in r²SCAN of a compound with moments on an open d shell can be several times too narrow."]}, "run_times": {"relaxation_and_ground_state": ["The learned potential PET-MAD, first guess at the structure, which DFT may not use (10 atoms): 15 s on 4 vCPUs (Intel Xeon).", "r²SCAN single point, 12 runs: from 5 s (10 atoms, 96 k-points, spin-polarised) to 32 s (40 atoms, 48 k-points, spin-polarised, light settings) on 4 vCPUs (Intel Xeon), summing to 4.1 min.", "r²SCAN single point (40 atoms, 3×3×3 k-mesh, spin-polarised, light settings): 13 s on 16 vCPUs (Intel Xeon).", "r²SCAN relaxation (10 atoms, 160 k-points, spin-polarised, 6 steps): 15 s on 4 vCPUs (AMD EPYC 9R45).", "r²SCAN single point with band energies, 3 runs (20 atoms, spin-polarised): from 18 s (48 k-points, bands at 12 k-points) to 90 s (160 k-points, bands at 87 k-points) on 4 vCPUs (Intel Xeon), summing to 2.5 min.", "r²SCAN+SOC single point with band energies (20 atoms, 48 k-points, bands at 12 k-points): 34 s on 4 vCPUs (AMD EPYC 9R45).", "r²SCAN+SOC single point with band energies (20 atoms, 48 k-points, with a search for the band edges over many further k-points): 3 s on one H100 GPU.", "Together these used 34 vCPU-minutes and 3 s of an H100."]}}